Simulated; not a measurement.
{"formula": "Ir5Ga2Si", "space_group": "Pbam", "property": "electric field gradients and quadrupole couplings", "method": {"name": "r²SCAN", "program": "dft", "known_error": "These runs use's own PAW data, which differ from the ground state's."}, "notes": ["The gradients are for atoms at rest. Vzz is the tensor's principal value of largest size. A coupling is the size of eQVzz/h, for the isotope's tabulated quadrupole moment Q (Stone, IAEA, INDC(NDS)-0833, 2021). A site's number counts its element's sites in the structure's order.", "Spin–orbit coupling is left out, which can move the gradients at and beside Ir. In our tests it moved some heavy elements' by next to nothing, and Bi's in Bi₂Se₃ by over half."], "caution": "Some of these results are doubtful; see the notes after them.", "structure": {"cell": {"a": 5.287, "b": 10.19, "c": 4.093}, "sites": [["Ir", "2a", 0, 0, 0], ["Ir", "4g", 0.137, 0.2766, 0], ["Ir", "4h", 0.1633, 0.6069, 0.5], ["Ga", "4h", 0.1359, 0.8608, 0.5], ["Si", "2c", 0, 0.5, 0]], "relaxed_in": "r²SCAN", "starting_structure": "a calculated one from the Alexandria database"}, "values": {"sites": {"Ir1": {"Vzz_1e21_V_per_m2": 8.03, "asymmetry": 0.2, "Vzz_axis": "at 52° to its shortest bond (to Ga)", "isotope": "191Ir", "quadrupole_coupling_size_MHz": 158, "highest_NQR_line_MHz": 79.8}, "Ir2": {"Vzz_1e21_V_per_m2": -7.94, "asymmetry": 0.89, "Vzz_axis": "at 56° to its shortest bond (to Si)", "isotope": "191Ir", "quadrupole_coupling_size_MHz": 157, "highest_NQR_line_MHz": 88.0}, "Ir3": {"Vzz_1e21_V_per_m2": 10.2, "asymmetry": 0.3, "Vzz_axis": "at 89° to its shortest bond (to Si)", "isotope": "191Ir", "quadrupole_coupling_size_MHz": 200, "highest_NQR_line_MHz": 102}, "Ga": {"Vzz_1e21_V_per_m2": 6.24, "asymmetry": 0.02, "isotope": "69Ga", "quadrupole_coupling_size_MHz": 25.8, "highest_NQR_line_MHz": 12.9}, "Si": {"Vzz_1e21_V_per_m2": 2.98, "asymmetry": 0.52}}}, "ground_state": {"method": "r²SCAN", "program": "dft", "energy_above_hull_meV_per_atom": 12, "magnetic_order": "none"}, "notes_on_the_results": {"notes": ["By Löwdin's projections in the DFT code, Ir1's d orbitals hold 8.07 electrons, and dxy + dx²−y² − (dxz + dyz)/2 − dz² is +0.07, with z along the axis of Vzz; Ir2's d orbitals hold 8.02 electrons, and dxy + dx²−y² − (dxz + dyz)/2 − dz² is +0.12, with z along the axis of Vzz; Ir3's d orbitals hold 8.09 electrons, and dxy + dx²−y² − (dxz + dyz)/2 − dz² is −0.02, with z along the axis of Vzz. These counts move charge from anions to cations, so they compare only between sites with like neighbours, and to about 0.03 electron. A positive imbalance makes Vzz more positive, but uneven p orbitals, which aren't counted, often outweigh it.", "The gradient at Ir1, Ir2 and Ir3 is less sure than the known error says.", "At Ga and Si, a coarser mesh of k-points may change the gradient by up to a quarter, or by 0.04 × 10²¹ V/m² where it is small.", "Where the asymmetry is near 1, Vzz's sign and axis say little."]}, "run_times": {"this_property": ["r²SCAN single point with electric field gradients (16 atoms, 864 k-points): 1.7 min on 4 vCPUs (Intel Xeon).", "r²SCAN single point with electric field gradients on a coarser k-mesh as a check (16 atoms, 400 k-points): 68 s on 4 vCPUs (Intel Xeon).", "r²SCAN single point (16 atoms, 400 k-points): 36 s on 16 vCPUs (Intel Xeon).", "Together these used 21 vCPU-minutes."]}}